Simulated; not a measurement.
{"formula": "K2PuCl6", "space_group": "P-1", "property": "dielectric response", "method": {"name": "r²SCAN+rVV10 finite displacements for the vibrations and the Born charges, by forces and Berry phases, and HSE06 perturbation theory for the electronic permittivity, at 0 K, in its magnetic order", "program": "dft", "known_error": "In our tests of this method on magnetic insulators in which HSE06 gave a value, most of them with a U, the electronic permittivity was typically 5% from the measured one (12 crystals, whose mean errors reached 10%), and the static one typically 7% (15, many measured at room temperature, whose mean errors reached 21%)."}, "notes": ["Perturbation theory here doesn't take r²SCAN with spin, so the electronic permittivity is HSE06's, on the same structure.", "The indices and the reflectance, at normal incidence, hold well below the gap and above the vibrations, and the polarisability is by Clausius and Mossotti's relation. A single permittivity is a mean over directions, and the single index and the reflectance follow from the mean electronic permittivity. The principal indices are listed lowest first, and the birefringence is their spread.", "Tensors have x along a and y in the plane of a and b, and a Born tensor is that of the atom at its site's listed position, with a row for each direction of the field. An element's sites are numbered in the structure's order.", "The listed frequencies are harmonic, at Γ and transverse, with each degenerate set given once. Stability away from Γ wasn't calculated.", "The values leave out spin–orbit coupling.", "The remaining notes are on the crystal's structure and ground state.", "The crystal's structure is within 0.1 Å of space group C2/m.", "A real form can lie above another if it is made at high pressure or temperature. DFT can also misrank two forms, as r²SCAN puts rutile above anatase, and hcp Co above bcc.", "A partly filled 5f shell has several states in r²SCAN, and a calculation can end in one that is up to 0.1 eV per atom above the lowest, with another gap and another ranking of the magnetic orders. An order of the 5f electrons can distort a crystal far more here than it really does: in our tests it strained a cubic one by 3.5%.", "r²SCAN puts the filled 5f levels of plutonium too high and the empty ones too low, so the real gap may be much wider than r²SCAN's, as it was by 1.5 to 2 eV in our tests of three dioxides.", "r²SCAN+rVV10 can choose the wrong magnetic order, or give one to a crystal that really has none."], "caution": "Some of these results are doubtful; see the notes after them.", "values": {"static_permittivity": 6.21, "electronic_permittivity": 2.8, "ionic_permittivity": 3.41, "refractive_index": 1.67, "principal_refractive_indices": [1.663, 1.664, 1.694], "birefringence": 0.031, "reflectance_below_the_gap": 0.063, "electronic_polarisability_Å3_per_formula_unit": 23.5, "static_permittivity_tensor": [[7.73, -0.11, -0.04], [-0.11, 5.53, -0.43], [-0.04, -0.43, 5.38]], "electronic_permittivity_tensor": [[2.76, 0, 0], [0, 2.77, -0.03], [0, -0.03, 2.86]], "born_charges_e": [{"site": "K", "mean": 1.21, "tensor": [[1.19, 0, 0], [0, 1.19, 0.08], [0.01, -0.04, 1.25]]}, {"site": "Pu", "mean": 3.57, "tensor": [[3.3, 0, 0], [0, 3.46, -0.08], [0, -0.13, 3.96]]}, {"site": "Cl1", "mean": -1.0, "tensor": [[-1.11, 0.08, 0.6], [0.11, -0.63, -0.18], [0.52, -0.14, -1.26]]}, {"site": "Cl2", "mean": -1.0, "tensor": [[-0.62, 0.01, -0.01], [0.02, -1.64, 0.32], [-0.01, 0.39, -0.74]]}, {"site": "Cl3", "mean": -1.0, "tensor": [[-1.12, -0.09, -0.59], [-0.13, -0.64, -0.19], [-0.51, -0.15, -1.23]]}], "infrared_active_frequencies_cm-1": [52, 82, 87, 97, 98, 115, 116, 121, 141, 267, 270, 277], "permittivity_that_each_adds": [1.12, 0.47, 0.07, 0.07, 0.09, 0.29, 0.19, 0.15, 0.43, 0.18, 0.18, 0.19], "other_optical_frequencies_cm-1": [8, 45, 72, 83, 83, 101, 128, 143, 149, 245, 249, 303], "highest_polar_longitudinal_frequency_cm-1": 307}, "structure": {"cell": {"a": 7.044, "b": 7.065, "c": 7.301, "alpha": 90.16, "beta": 118.62, "gamma": 119.75}, "sites": [["K", "2i", 0.487, 0.2503, 0.7214], ["Pu", "1a", 0, 0, 0], ["Cl", "2i", 0.0047, 0.802, 0.7042], ["Cl", "2i", 0.0826, 0.337, 0.8374], ["Cl", "2i", 0.4979, 0.2024, 0.2909]], "relaxed_in": "r²SCAN+rVV10", "starting_structure": "a measured one from the Crystallography Open Database"}, "ground_state": {"method": "r²SCAN+rVV10", "program": "dft", "energy_above_hull_meV_per_atom": 9, "magnetic_order": "ferromagnetic", "kind_of_order_is_decided_in_this_method": false}, "notes_on_the_results": {"notes": ["Of the 3.41 that the ions add to the mean permittivity, 1.12 comes from the vibration at 52 cm⁻¹ (kinetic energy 49% K and 45% Cl), 0.47 from that at 82 cm⁻¹ (78% K and 16% Pu) and 0.43 from that at 141 cm⁻¹ (67% Cl and 23% K). The polar vibrations' mean frequency, weighted by what each adds and taken over inverse squares, is 77 cm⁻¹.", "The lowest optical vibration's kinetic energy is 87% Cl and 13% K, and the highest one's 100% Cl.", "The lowest frequency is too near zero to tell whether the crystal would distort, since for such a vibration a real one under 20 cm⁻¹ can't be told from an imaginary one.", "Where the gap without exact exchange is narrow or closed, as it is here, HSE06's electronic permittivity can be far off.", "The structure's symmetry forbids piezoelectricity.", "For comparison, the crystal was relaxed again and calculated wholly in PBEsol, with a U of 4 eV on Pu, without dispersion forces. Its volume there is 5.4% larger. Its gap on the k-mesh is then 1.94 eV. That gives a mean electronic permittivity of 2.86 and a static one of 6.04, with the lowest vibration at 40 cm⁻¹. That relaxation, and any run in PBEsol with phonons or Berry phases, count in this record's times, but not in its values.", "The remaining notes are on the crystal's structure and ground state.", "Its volume ends 6% smaller than in the measured structure from which it began, which is beyond the usual error.", "The crystal's relaxation began in space group C2/m with 9 atoms in the primitive cell, and didn't keep that symmetry.", "The crystal lies 9 meV per atom above another structure of this formula, one from Alexandria in space group P2_1/c.", "The ground state's moments on plutonium are the spins alone, without the orbital moments that spin–orbit coupling brings. The real moments on plutonium, and their order, may be quite different, or they may vanish.", "The magnetic order is undecided, since the lowest states are too close to rank with confidence. The spins lie 7.1 Å or more apart and hardly couple, so they would be paramagnetic at all but the lowest temperatures.", "The gap depends on the order: in r²SCAN+rVV10 and on the same k-points, another state, with opposed spins and no net moment, has a gap that is 0.06 eV wider."]}, "run_times": {"this_property": ["r²SCAN+rVV10 finite-difference Γ-point phonons with their ground state, with its SCF unconverged (9 atoms, 108 k-points, spin-polarised): 6.2 min on 16 vCPUs (AMD EPYC).", "r²SCAN+rVV10 finite-difference Γ-point phonons with their ground state (9 atoms, 108 k-points, spin-polarised): 68 min on 16 vCPUs (AMD EPYC).", "r²SCAN+rVV10 single point with Berry-phase polarisation, with its SCF unconverged (9 atoms, 180 k-points, spin-polarised): 2.1 min on 16 vCPUs (AMD EPYC).", "r²SCAN+rVV10 single point with Berry-phase polarisation, 28 runs (9 atoms, 180 k-points, spin-polarised): 79 s to 8.6 min each on 16 vCPUs (AMD EPYC), summing to 3.2 h.", "HSE06 single point (9 atoms, 3×3×3 k-mesh, spin-polarised): 6.0 min on 16 vCPUs (AMD EPYC).", "HSE06 DFPT permittivity and Born charges with their ground state (9 atoms, 3×3×3 k-mesh, 4×4×4 k-mesh for the field's response in a reduced basis, 6×6×6 k-mesh for the sum of the electric susceptibility, 2×2×2 k-mesh for the exact exchange in that response, spin-polarised): 43 min on 32 vCPUs (AMD EPYC).", "PBEsol+U single point, 4 runs (18 atoms, spin-polarised): from 17 s (12 k-points, light settings) to 60 s (24 k-points) on 4 vCPUs (AMD EPYC), summing to 2.4 min.", "PBEsol+U single point, 2 runs (spin-polarised): 25 s (9 atoms, 150 k-points) and 59 s (18 atoms, 90 k-points) on 16 vCPUs (AMD EPYC).", "PBEsol+U search for the lowest filling of the orbitals, 2 runs (18 atoms, 4 k-points, spin-polarised, light settings): 16 s to 3.5 min each on 4 vCPUs (AMD EPYC).", "PBEsol+U relaxation (18 atoms, 24 k-points, spin-polarised, 16 steps): 3.1 min on 16 vCPUs (AMD EPYC).", "PBEsol+U single point with band energies, 2 runs (9 atoms, 150 k-points, spin-polarised): 19 s (bands at 14 k-points) and 29 s (bands at 115 k-points) on 16 vCPUs (AMD EPYC).", "PBEsol+U DFPT Γ-point phonons, permittivity and Born charges with their ground state (9 atoms, 4×4×4 k-mesh, spin-polarised): 5.1 min on 16 vCPUs (AMD EPYC).", "Together these used 99 vCPU-hours."]}}